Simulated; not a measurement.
{"formula": "CaCrCoP2", "space_group": "I-4m2", "property": "magnetocrystalline anisotropy and orbital moments", "method": {"name": "r²SCAN with spin–orbit coupling, in the projected form, by second variation, summed by tetrahedra", "program": "dft", "known_error": "On 20 ferromagnetic metals in our tests, given their measured structures and orders, it had the measured easy direction for 16 and the anisotropy constant within a factor of two for 10, but another order can reverse its sign. r²SCAN has no unique form for spins that can tilt. On 60 random magnets with small cells, in the DFT code but with smearing, older PAW data and coarser k-meshes, the spin–orbit part in its multicollinear form, which we trust less, differed from the projected form's by a median of 21%, and had the other sign for 6. In the projected form, second variation came within 10% of self-consistent runs for 56 of the 58 of those that had both."}, "notes": ["In the calculated order, spins are opposed in all of the Co–Cr pairs at 2.72 Å and in none of the Co–Co pairs at 3.85 Å. The real crystal's pattern can be another.", "The anisotropy is for 0 K, and includes the dipolar energy. We haven't tested the orbital moments against measurements.", "The remaining notes are on the crystal's structure and ground state.", "r²SCAN puts the magnetic metals Cr, Fe and Co too low in energy beside many of their compounds, so one that has been made can seem unstable, most of all where that element is among its competing phases.", "r²SCAN can give a metal moments that are too large, or that the real one lacks, and can choose the wrong order."], "structure": {"cell": {"a": 3.849, "c": 10.734}, "sites": [["Ca", "2a", 0, 0, 0], ["Cr", "2c", 0, 0.5, 0.25], ["Co", "2d", 0, 0.5, 0.75], ["P", "4e", 0, 0, 0.3614]], "relaxed_in": "r²SCAN", "starting_structure": "a calculated one from the Alexandria database"}, "values": {"anisotropy_constant_MJ_per_m3": 0.29, "anisotropy_energy_meV_per_magnetic_atom": 0.072, "easy_axis": "c", "direction_is_clear_of_the_k_point_error": true, "orbital_moments_μB": {"spins along c": {"Co": 0.028}, "spins along a": {"Co": 0.024}}}, "ground_state": {"method": "r²SCAN", "program": "dft", "energy_above_hull_meV_per_atom": 39, "magnetic_order": "antiferromagnetic"}, "notes_on_the_results": {"notes": ["Spin–orbit coupling is added to the collinear state by second variation. In r²SCAN the spin moments within atomic spheres are Cr ±2.25, Co ±0.72, P ±0.07 μB. The magnetic atoms are taken to be those of Cr and Co.", "The easy axis is c. Spins at right angles to it, along a, cost 0.072 meV per magnetic atom more, so K = 0.289 MJ/m³, to within about 0.018 from the k-points and how they are summed.", "In meV per magnetic atom, the energy along a less that along c is made of +0.077 from spin–orbit coupling in second variation with smearing, −0.004 from removing the smearing and −0.001 from the dipolar fields between the atoms (without a sample's shape). Half the change in each element's spin–orbit energy is Ca +0.001, Cr +0.071, Co +0.002, P +0.001. That splits what two elements cause together equally between them, and would add up to the first part if second order were exact.", "Orbital moments are means over a site's atoms, projected on orthogonalised (Löwdin) atomic orbitals, in second variation, and positive where parallel to the atom's spin.", "The dipolar part is summed over the spin density of the run without spin–orbit coupling. It leaves out each atom's field on itself, taking an atom to be all the points that lie nearest to it. With touching spheres as the atoms, it would be +0.001 meV per magnetic atom, in place of −0.001.", "In its projected form, r²SCAN sees the spin density only along the direction that is being tested, so a tilt of the spins away from that direction has no exchange field.", "The finest k-mesh has 2,304 points. The directions' energies are summed on it by tetrahedra, which have no smearing but converge more slowly with the k-mesh. The density, the spin and orbital moments and the elements' shares have a Gaussian smearing of 0.1 eV. The PAW data and the cutoff, of 561 eV, are the defaults of the DFT code."]}, "run_times": {"this_property": ["r²SCAN single point (10 atoms, 288 k-points, spin-polarised): 25 s on 4 vCPUs (Intel Xeon).", "NumPy and SciPy, dipolar sum over the spin density: 4 s on 4 vCPUs (Intel Xeon).", "r²SCAN single point with force-theorem magnetic anisotropy, continued from the converged state (10 atoms, 288 k-points, 2,304-point k-mesh for the non-self-consistent bands, spin-polarised): 4.7 min on 4 vCPUs (Intel Xeon).", "Together these used 21 vCPU-minutes."]}}